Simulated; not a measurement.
{"film": "amorphous In–Zn oxide (In:Zn = 1:2)", "defect": "one H in an oxygen vacancy", "series": "Single H atoms in oxygen vacancies in amorphous In–Zn oxide (In:Zn = 1:2), from site to site", "method": "Plane-wave PAW DFT in our DFT code, at the one k-point (¼, ¼, ¼) and at the film's own fixed lattice. r²SCAN found the structures, with the middle of a smooth cutoff at 330 eV in the searches and then at 540 eV. HSE06, DD-PBE0 and HISS are single points at those structures, at 510 eV. DD-PBE0 has 1/ε∞ = 0.249 of exact exchange, by the film's calculated ε∞, and HISS is a double range-separated hybrid. An even number of electrons was relaxed without spin, and then tested for a lower magnetic state in r²SCAN, but in the hybrids only at saddles with a narrow gap. \"HSE06, relaxed\" is no single point, but has each structure converged again in HSE06. At each charge DFT relaxed starting structures about the site, and for a full shell that stayed there a learned potential proposed more. The lowest form at the site was taken, which needn't be the lowest in the cell. Where hops were searched, it then settled, step by step, into any lower minimum that it reaches with its electrons kept, either over less than 0.2 eV or, if that minimum is no hop away, by a way no higher than its lowest hop. Values are for the settled form unless they say otherwise. Only forms with the H on metal were searched, and a hydroxyl beside trapped electrons may lie lower. Further electrons count as the defect's if a metal within 4.2 Å of the H has a good share of them, so their trap may be a new bond beside it. Some starts at −1 moved metals or an O by 1 to 3 Å to make room for one, and how fast such a form arises is unknown. The learned potential followed up only the first round of those starts, and only where that gave a new or lower form. A formation energy has the Fermi level at the conduction edge, counts O from ½O₂ and H from ½H₂ at rest, and has Kumagai and Oba's correction for a charge's images. A level (q/q′) is the Fermi level at which those charges tie. Levels are counted from the same method's conduction edge in the perfect cell, with its atoms at rest, so a negative one is in the gap and a positive one in the band. That edge is at Γ, from a 2×2×2 mesh. Electrons that spread over more than a quarter of the atoms are the band's, and give no value. Atoms' shares and charges, lengths and harmonic wavenumbers are r²SCAN's. A free energy adds the ideal gas and three modes for each atom that comes or goes, and no other change in the film's vibrations or edges. To see whether the glass itself had relaxed, each full shell's form was undone, with any missing O put back in the best of up to 25 holes. A form one hop away wasn't, and may include such a gain. It's the end of one of the lowest few hops, and others may end lower. In, Ga and Zn count as bonded to O within 2.65, 2.35 and 2.5 Å, and to H within 2.45, 2.2 and 2.25. A bond to O is broken or made if it passes that by 0.15 Å on both sides. Coordinates are in Å from the O, the vacant site, the H or the middle of two H.", "film's_making": "The film is modelled by 7 cubic, periodic and stoichiometric cells of 156 atoms, with no surface and no hydrogen of their own. A learned potential cooled each from a melt, at 10 K/ps from 1,900 to 700 K, at no pressure. 1 more of this film's cells was dropped for beginning to crystallise. r²SCAN relaxed the cells to zero pressure, though a cube keeps a shear stress of about 1 GPa, and aged them: it put a vacancy (neutral, and +2) or a proton at each O, or a hydride beside each metal atom, relaxed, undid that and relaxed again, and kept any form that was over 0.04 eV lower with no O–O or metal–metal bond. A wider search can still find lower ones. A sputtered or ALD film isn't made so, and its structure may differ.", "known_errors": "At 34 sites r²SCAN's search was repeated with twice the effort and another seed. Of their 60 forms, 49 kept their energy within 0.05 eV. Seven came out lower, by up to 0.4 eV (about 30% of r²SCAN's gap), and four higher, by up to 0.75. Forms in five compositions were relaxed again in cells eight times as large, in r²SCAN at the lower cutoff and with no new search. Some bare vacancies then gave their electrons to the band, and fell by 0.4 to 1.5 eV (30% of r²SCAN's gap or more), so the small cell can hold forms that a film wouldn't. They were all three neutral ones whose filled level lay within 0.3 eV of the conduction edge, three of 13 from there to 0.7, and seven of nine at +1 within 0.6, but none of 13 deeper forms. With electrons kept at the defect, 39 levels moved by 0.05 eV (root mean square; 4% of that gap), and 81 formation energies by 0.06, but 20 others, in which more than five atoms move over 0.5 Å, by 0.18 (15%). At the same structures, 16 r²SCAN levels differed in VASP by 0.04 eV, and 40 formation energies by 0.07 (root mean squares; 3 and 5% of the gap). From each method's conduction edge, 29 levels lay on average 0.57 eV higher in r²SCAN than in the RPA with G₀W₀'s edge, and 0.40 higher in HSE06 (19 and 14% of G₀W₀'s gap). DD-PBE0's and HISS's differed from the RPA's by 2 and 5% of it (root mean squares), though their gaps are 17% wider. Those tests were made before starts that rearrange the film were added at −1. With about twice the starts, that form's energy then stayed within 0.05 eV at 11 of 16 sites, fell at two, by up to 0.7 eV (about half of r²SCAN's gap), and rose at three, by up to 0.5. In cells eight times as large, 20 forms with two electrons trapped beside one H were relaxed again too. Five of the nine whose filled level lay over r²SCAN's conduction edge or within 0.3 eV of it gave them to the band, but none of 11 deeper ones. With their electrons kept, their levels moved by 0.05 eV (root mean square; 3% of r²SCAN's gap). ", "lab_check": "We found no measured thermodynamic level or formation energy of this defect in an amorphous film, so those and their trends with composition are unchecked. In crystalline ZnO, r²SCAN makes H on an O site a shallow donor, as is observed. Five of hydrogen's harmonic wavenumbers in crystalline ZnO and In₂O₃ were 5.3% from measured ones in r²SCAN (root mean square, with the stretches' anharmonicity taken out), which just misses our bar of 5%. This defect's two were 8% low and 5% high. HSE06's gap of amorphous InGaZnO₄ is 21% under measured ones, and DD-PBE0's and HISS's are 8 to 9% over.", "cell": {"atoms": "In24 Zn48 O84", "side_Å": 12.48, "film's_density_g/cm³": 6.17}, "site": "cell 5, site 74 (InZn3), an O that was chosen at random, apart from its cell's others", "that_O_in_the_perfect_film": {"its_metals_(and_how_many_O_each_has)": "Zn at 1.92 Å (4 O), Zn at 1.99 Å (4 O), Zn at 2.08 Å (5 O), In at 2.10 Å (4 O)", "Bader_charge_e": -1.29, "electron's_potential_energy_over_the_mean_at_O_eV": -0.4, "atoms_within_3.5_Å_xyz": "O 0.00 0.00 0.00; Zn 1.66 -0.66 -0.71; Zn 0.77 1.32 1.27; Zn -0.37 -1.52 1.37; In -1.62 0.18 -1.32; O 1.96 -1.62 1.08; O -1.64 -0.10 2.23; O -0.51 2.72 1.20; O -1.36 -1.56 -2.37; O 1.39 -2.39 -1.56; O -1.17 1.95 -2.31; O -3.17 0.81 -0.14; O 3.03 0.58 -1.12; In -2.35 1.85 1.59; O 1.18 0.75 3.11; O -1.00 -3.23 0.44; Zn -0.45 -3.10 -1.42"}, "cell's_gap_eV": {"r²SCAN": 0.97, "HSE06": 2.05, "DD-PBE0": 2.73, "HISS": 2.95, "HSE06, relaxed": 2.1}, "calculated_static_permittivity_in_the_correction": 14.1, "charges": [{"charge": "+1", "starting_structures": "26", "hydrogen_is": "H on metal", "hydrogen": [{"nearest_O_Å": 2.458, "its_metals": "Zn at 1.68 Å (3 O), In at 1.87 Å (4 O), Zn at 1.97 Å (4 O)", "Bader_charge_e": -0.43}], "from_the_chosen_site_Å": 0.6, "film's_change": {"furthest_move": "O by 1.25 Å", "move_over_0.5_Å": "2 O and 2 Zn", "bonds_broken": "2 Zn–O", "bonds_made": "1 In–O and 2 Zn–O"}, "atoms_within_3.5_Å_xyz": "H 0.00 0.00 0.00; Zn 1.61 -0.05 -0.46; In -1.32 0.83 -1.04; Zn -0.25 -1.06 1.64; O -0.40 2.35 0.60; O 1.91 -1.03 1.28; O -1.28 -0.95 -2.13; O 1.46 -1.79 -1.34; O -1.48 0.34 2.39; Zn -0.37 -2.54 -1.23; O -0.88 -2.71 0.65; Zn 0.90 2.50 1.96; O 3.00 1.16 -0.88; O -3.06 1.33 -0.05; O -1.00 2.51 -2.22", "H's_wavenumbers_cm⁻¹": [1567, 948, 701], "formation_energy_eV": {"r²SCAN": 2.56, "HSE06": 2.57, "DD-PBE0": 2.88, "HISS": 3.15, "HSE06, relaxed": 2.61}, "of_which_the_images'_correction_in_r²SCAN_eV": 0.1, "a_lower_form_one_hop_away": {"hop": "from H on metal to a hydroxyl", "barrier_in_r²SCAN_eV": 1.19, "formation_energy_eV": {"r²SCAN": 2.36, "HSE06": 2.33, "DD-PBE0": 2.65, "HISS": 3.1, "HSE06, relaxed": 2.38}}, "to_add_for_a_free_energy_eV": {"for its O, against 0.2 bar of O₂": {"100 °C": -0.39}, "for its H, against 0.05 bar of H₂": {"100 °C": 0.32}, "note": "Those two gases can't be in equilibrium together. In H₂, water sets a far lower potential for O, which wasn't calculated."}}, {"charge": "0", "starting_structures": "9, of which 7 gave electrons to the conduction band and 1 trapped their charge elsewhere in the film", "hydrogen_is": "H on metal", "hydrogen": [{"nearest_O_Å": 2.579, "its_metals": "Zn at 1.69 Å (3 O), Zn at 1.77 Å (3 O), In at 2.09 Å (4 O)", "Bader_charge_e": -0.44}], "trapped_electrons": {"of_the_highest_filled_level": "In with 3 O has 29% (and gains 0.52 e)"}, "from_the_chosen_site_Å": 0.72, "film's_change": {"furthest_move": "O by 2.69 Å", "move_over_0.5_Å": "4 O and 3 Zn", "bonds_broken": "2 In–O and 4 Zn–O", "bonds_made": "2 In–O and 4 Zn–O"}, "trapped_electrons'_Kohn–Sham_level_eV": {"r²SCAN": -0.29, "HSE06": -0.91, "DD-PBE0": -1.56, "HISS": -1.5, "HSE06, relaxed": -0.87}, "formation_energy_eV": {"r²SCAN": 5.09, "HSE06": 5.05, "DD-PBE0": 5.06, "HISS": 5.37, "HSE06, relaxed": 5.05}}, {"charge": "−1", "starting_structures": "102, of which 75 gave electrons to the conduction band, 3 went to another place or bonding and 4 trapped their charge elsewhere in the film", "hydrogen_is": "H on metal", "hydrogen": [{"nearest_O_Å": 2.429, "its_metals": "Zn at 1.69 Å (4 O), In at 1.91 Å (4 O), Zn at 1.96 Å (4 O)", "Bader_charge_e": -0.47}], "trapped_electrons": {"of_the_highest_filled_level": "In with 4 O has 17% (and gains 0.63 e), Zn with 3 O has 14% (and gains 0.35 e)", "closest_of_those_metals": "In–Zn at 2.66 Å, against 3.19 in the perfect film"}, "from_the_chosen_site_Å": 1.06, "film's_change": {"furthest_move": "O by 2.27 Å", "move_over_0.5_Å": "1 O and 1 Zn", "bonds_broken": "1 In–O and 1 Zn–O", "bonds_made": "1 In–O and 1 Zn–O"}, "atoms_within_3.5_Å_xyz": "H 0.00 0.00 0.00; Zn 0.02 -0.73 1.53; In -0.99 1.20 -1.12; Zn 1.83 0.55 -0.44; O 0.72 2.31 -0.25; Zn -0.03 -2.10 -1.26; O -0.96 -0.57 -2.26; O 1.76 -1.26 -1.37; O -0.59 -2.45 0.58; O 2.25 -0.54 1.21; O -1.15 0.57 2.43; O -2.62 1.70 0.03; Zn 0.91 2.75 1.68; O -3.11 -1.39 -0.28; Zn 2.81 -2.07 0.08", "H's_wavenumbers_cm⁻¹": [1578, 866, 859], "trapped_electrons'_Kohn–Sham_level_eV": {"r²SCAN": 0.26, "HSE06": -0.23, "DD-PBE0": -0.86, "HISS": -0.64, "HSE06, relaxed": -0.33}, "formation_energy_eV": {"r²SCAN": 4.45, "HSE06": 4.17, "DD-PBE0": 3.89, "HISS": 4.38, "HSE06, relaxed": 4.13}, "of_which_the_images'_correction_in_r²SCAN_eV": 0.11, "to_add_for_a_free_energy_eV": {"for its O, against 0.2 bar of O₂": {"100 °C": -0.39}, "for its H, against 0.05 bar of H₂": {"100 °C": 0.32}, "note": "Those two gases can't be in equilibrium together. In H₂, water sets a far lower potential for O, which wasn't calculated."}}], "level_(+1/−1)_from_the_conduction_edge_eV": {"r²SCAN": 0.95, "HSE06": 0.8, "DD-PBE0": 0.51, "HISS": 0.62, "HSE06, relaxed": 0.76}, "that_level_with_the_lower_forms_one_hop_away_eV": {"r²SCAN": 1.05, "HSE06": 0.92, "DD-PBE0": 0.62, "HISS": 0.64, "HSE06, relaxed": 0.88}, "stable_charge_at_the_conduction_edge,_before_any_hop": {"r²SCAN": "+1", "HSE06": "+1", "DD-PBE0": "+1", "HISS": "+1", "HSE06, relaxed": "+1"}, "those_methods_agree_on_it": true, "formation_energy_of_this_site's_vacancy_with_no_H,_before_any_settling_elsewhere,_by_charge_eV": {"+2": {"r²SCAN": 2.11, "HSE06": 2.35, "DD-PBE0": 2.97, "HISS": 3.52, "HSE06, relaxed": 2.43}, "0": {"r²SCAN": 2.88, "HSE06": 2.67, "DD-PBE0": 2.69, "HISS": 3.06, "HSE06, relaxed": 2.67}}, "energy_of_filling_it_from_H₂,_for_each_H,_with_electrons_at_the_conduction_edge_eV": {"from charge 0 to +1": {"r²SCAN": -0.32, "HSE06": -0.1, "DD-PBE0": 0.19, "HISS": 0.08, "HSE06, relaxed": -0.06}, "from charge +2 to +1": {"r²SCAN": 0.45, "HSE06": 0.22, "DD-PBE0": -0.09, "HISS": -0.37, "HSE06, relaxed": 0.18}}, "notes": ["At charge 0, in r²SCAN, the highest filled level lies over the conduction edge or within 0.6 eV of it, so in a larger cell the band may take its electrons.", "At charge 0, the program warns of unconfirmed_state in r²SCAN, HSE06, DD-PBE0 and HISS.", "At charge 0, the form given is a separate and much higher structure, and not the lowest charge's form with one electron fewer, so no level is taken from it.", "At charge −1, in r²SCAN and HSE06, the highest filled level lies over the conduction edge or within 0.3 eV of it, so in a larger cell the band may take its electrons.", "At charge −1, a start whose charge was trapped further off, and so doesn't count as this defect's, lay 0.1 eV lower in the search.", "At charge −1, a start in which the vacancy or its H went to another place or bonding lay 0.4 eV lower in the search."], "note_on_the_runs": "A run of rough relaxations has up to four, with the time of all and the steps of the longest.", "run_times": ["rough r²SCAN relaxations of a search, in our DFT code, 19 runs (156 atoms): 27 to 874 s each on 8 vCPUs (AMD EPYC, Intel Xeon).", "relaxations with a learned potential, and not DFT (156 atoms): 6 s on one shared H100.", "rough r²SCAN relaxations of a search, in our DFT code, 37 runs (156 atoms): 90 to 2,145 s each on 4 vCPUs (AMD EPYC, AMD EPYC 9755, Intel Xeon).", "r²SCAN relaxation and single point, in our DFT code, 4 runs (156 atoms): 273 to 929 s each on 8 vCPUs (AMD EPYC 9755, Intel Xeon).", "single points in HSE06, DD-PBE0, HISS, with the search for lower states, in our DFT code, 4 runs (156 atoms): 44 to 162 s each on one H100.", "HSE06 relaxation and single point, in our DFT code, 4 runs (156 atoms): 21 to 48 s each on one H100.", "r²SCAN force constants by finite differences, in our DFT code, 3 runs (156 atoms): 146 to 224 s each on 8 vCPUs (AMD EPYC, Intel Xeon).", "the molecule O₂ in each method, in our DFT code (2 atoms): 65 s on one H200.", "the molecule H₂ in each method, in our DFT code (2 atoms): 80 s on one H200.", "r²SCAN relaxation and single point, in our DFT code (156 atoms): 11 s on one H200.", "single points in HSE06, DD-PBE0, HISS, with the search for lower states, in our DFT code (156 atoms): 35 s on one H200.", "HSE06 relaxation and single point, in our DFT code (156 atoms): 19 s on one H200.", "single points in r²SCAN, HSE06, DD-PBE0, HISS, with the search for lower states, in our DFT code (156 atoms): 94 s on one H200.", "single points in HSE06, with the search for lower states, in our DFT code (156 atoms): 32 s on one H200."]}